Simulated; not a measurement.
{"formula": "K2LaPu3O12", "space_group": "C2/m", "property": "relaxed structure and formation energy", "method": {"name": "r²SCAN+U (U = 1 eV on Pu)", "program": "dft", "known_error": "On 18 oxides and halides of Np and Pu in our tests, each left out of the fit of its elements' energies, it missed measured formation enthalpies by 0.04 eV per atom on average, but, partly against estimated enthalpies, it put some halides 0.05 to 0.27 too low."}, "notes": ["A learned potential took the relaxation's first steps, and DFT finished it. No distortion of lower symmetry was looked for, except any that an order of spins or orbitals brings, so the crystal may be unstable against one.", "The values with spin–orbit coupling rest on a further run, with no atom moved and the spins started along c. All the others leave it out.", "The hull is built from a list of measured and predicted phases of these elements, in the same method. Most of those were relaxed by a learned potential and then loosely by DFT, which in a few left the potential's cell as it was.", "The energies of the metals with a U, and of O₂, F₂ and Cl₂, each have a shift that is fitted to measured formation enthalpies.", "The density takes Pu's mass number as 244.", "A label such as Pu1 counts that element's sites, in the structure's order.", "The formation energy is relative to bcc K, double hcp La, Pu's fitted energy and O₂'s fitted energy.", "Our list of phases has no other structure of this formula, so none was compared.", "The moments on plutonium are the spins alone, without the orbital moment, which opposes the spin and is usually as large or larger. The real moments on plutonium, and their order, may be quite different, or they may vanish.", "Plutonium has no stable isotope, so this crystal is radioactive.", "The formation energy isn't corrected for spin–orbit coupling.", "In our tests on NpO₂ and PuO₂, the gap in r²SCAN+U was 0.9 to 1.4 eV too narrow (against the measured gaps in McCleskey et al., J. Appl. Phys. 113, 013515, 2013).", "With spin–orbit coupling a gap in r²SCAN+U is usually too narrow, so it needn't be nearer the real one than the gap without.", "r²SCAN+U can choose the wrong magnetic order, or give one to a crystal that really has none.", "With a U, an order of the f orbitals can distort a crystal far more than it really does."], "caution": "Some of these results are doubtful; see the notes after them.", "values": {"formation_energy_eV_per_atom": -2.645, "energy_above_hull_meV_per_atom": 103, "band_gap_eV": 1.18, "gap_is_direct": false, "least_direct_gap_eV": 1.23, "density_g_per_cm3": 6.31, "volume_Å3_per_atom": 16.67, "magnetic_order": "ferrimagnetic", "kind_of_order_is_decided_in_this_method": false, "net_moment_μB_per_formula_unit": 3.0, "band_gap_with_spin_orbit_eV": 0.96, "dimensions_of_bonding": 3, "is_polar": false, "nearest_neighbours_Å": {"Pu–O": 1.81, "La–O": 2.55, "K–O": 2.64}, "neighbours": {"K": "6 O (3 at 2.64, 2 at 3.08 and 1 at 3.35 Å) [3 more O at 3.71 to 3.77 Å]", "La": "12 O at 2.55 to 3.11 Å [distorted LaO₁₂ icosahedron]", "Pu1": "6 O (2 at 1.81 and 4 at 2.10 Å, the nearest two 180° apart) [PuO₆ octahedron, uneven bonds, angles 84 to 96°]", "Pu2": "6 O (2 at 1.81, 2 at 2.18 and 2 at 2.25 Å, the nearest two 180° apart) [PuO₆ octahedron, uneven bonds, angles 80 to 100°]", "O1 and O4": "1 Pu at 1.81 Å, 1 K at 2.64 Å and 1 La at 2.85 to 3.11 Å", "O2 and O3": "2 Pu at 2.10 to 2.25 Å (135° apart), 1 La at 2.55 to 2.64 Å and 1 K at 3.08 to 3.35 Å"}, "shortest_distances_of_other_pairs_Å": {"K–K": 3.51, "La–Pu": 3.53}, "lowest_mixture_of_other_formulas": [{"formula": "K2Pu2O7", "space_group": "P-1", "share_of_atoms": 0.611, "formation_energy_eV_per_atom": -2.598, "structure_is_by_analogy": true}, {"formula": "LaPuO4", "space_group": "R-3m", "share_of_atoms": 0.333, "formation_energy_eV_per_atom": -3.48, "structure_is_by_analogy": true}, {"formula": "O2", "share_of_atoms": 0.056}], "energy_above_that_mixture_meV_per_atom": 103}, "structure": {"cell": {"a": 11.62, "b": 8.043, "c": 7.156, "beta": 116.18}, "sites": [["K", "4i", 0.4032, 0, 0.6316], ["La", "2a", 0, 0, 0], ["Pu", "2c", 0, 0, 0.5], ["Pu", "4e", 0.25, 0.25, 0], ["O", "4i", 0.1509, 0, 0.4832], ["O", "4i", 0.2412, 0, 0.1105], ["O", "8j", 0.0597, 0.1753, 0.7429], ["O", "8j", 0.147, 0.2978, 0.1229]], "relaxed_in": "r²SCAN+U (U = 1 eV on Pu)", "before_relaxation": {"source": "a calculated one from the Alexandria database", "space_group": "R-3m", "cell": {"a": 8.13, "c": 16.107}, "sites": [["K", "6c", 0, 0, 0.3876], ["La", "3a", 0, 0, 0], ["Pu", "9d", 0.5, 0, 0.5], ["O", "18h", 0.1174, 0.8826, 0.1347], ["O", "18h", 0.1437, 0.8563, 0.7192]]}}, "notes_on_the_results": {"notes": ["The crystal's relaxation began in space group R-3m with 18 atoms in the primitive cell, and didn't keep that symmetry.", "Through its 12 O, La shares faces with 6 Pu. Through its 6 O, each Pu shares faces with 2 La, and corners with 4 Pu (Pu–O–Pu 135°). That count leaves out K.", "The magnetic order is undecided, since the lowest states are too close to rank with confidence.", "The gap depends on the order: in r²SCAN+U and on the same k-points, another state, with opposed spins and no net moment, has a gap that is 0.12 eV wider.", "Occupations of the f shells' natural orbitals, out of 1 for each spin, with U = 1 eV on Pu: Pu2, majority 0.99, 0.98, 0.64, 0.33, 0.30, 0.21, 0.12 and minority 0.53, 0.24, 0.22, 0.15, 0.11, 0.06, 0.01; Pu1, majority 0.99, 0.64, 0.43, 0.42, 0.27, 0.24, 0.16 and minority 0.57, 0.30, 0.29, 0.24, 0.19, 0.16, 0.00. These 5f orbitals are found without spin–orbit coupling, which would mix them, so the real states are combinations of them.", "The electrons with a U may settle in several states, and this is the lowest that a search found in this cell. The orbitals with a U have less symmetry than the starting structure, and the atoms were free to follow.", "The band gap is indirect, from Γ to the zone-boundary point k = (1, 0, −0.5). Both edges of the gap belong to the majority spin. The least direct gap within one spin lies at Γ. Here k is in the reciprocal axes of the conventional cell."]}, "run_times": {"relaxation_and_ground_state": ["The learned potential PET-OMat, first guess at the structure, which DFT may not use (18 atoms): 10 s on 4 vCPUs (AMD EPYC).", "r²SCAN+U single point, 10 runs (18 atoms): from 27 s (24 k-points, spin-polarised, light settings) to 3.0 min (30 k-points, spin-polarised, light settings) on 4 vCPUs (Intel Xeon), summing to 15 min.", "r²SCAN+U single point, 12 runs (spin-polarised): from 39 s to 4.7 min (both of those: 18 atoms, 50 k-points) on 16 vCPUs (Intel Xeon), summing to 26 min.", "r²SCAN+U search for the lowest filling of the orbitals, 3 runs (18 atoms, 2×2×2 k-mesh, spin-polarised, light settings): 44 s to 4.4 min each on 4 vCPUs, summing to 9.5 min.", "r²SCAN+U relaxation, 5 runs (18 atoms, spin-polarised): from 87 s (36 k-points, 4 steps) to 54 min (60 k-points, 28 steps) on 16 vCPUs (Intel Xeon), summing to 76 min.", "r²SCAN+U single point with band energies, 3 runs (18 atoms, spin-polarised): from 19 s (24 k-points, bands at 15 k-points) to 89 s (144 k-points, bands at 88 k-points) on 16 vCPUs (Intel Xeon), summing to 2.9 min.", "r²SCAN+U+SOC single point with band energies, 2 runs (18 atoms, 24 k-points): 2.6 min (bands at 15 k-points) and 10 min (with a search for the band edges over many further k-points) on 16 vCPUs (Intel Xeon).", "Together these used 33 vCPU-hours."]}}